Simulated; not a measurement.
{"formula": "Ni(VO)2(PO4)2", "space_group": "P2_1/c", "property": "effective masses", "method": {"name": "r²SCAN+U without spin–orbit coupling or phonons, as the bare bands' conductivity masses, averaged over each edge's carriers at 300 K", "program": "The DFT code and BoltzTraP2 26.3.1"}, "notes": ["A carrier's mass is the harmonic mean over directions.", "The distance to the next band is the least at one k-point, among the states within 0.1 eV of the edge.", "The moments are held in their order, which a real crystal may have lost at 300 K. Another order, even of nearly the same energy, can halve or double a heavy mass.", "Values are capped at 50 mₑ. A heavier mass is only rough, and the interpolation's noise can make it far too light.", "These masses can depend strongly on the U, and with the same U two codes differed by a quarter in one of our tests. Real carriers in such a crystal may hop as small polarons, which are left out.", "The remaining notes are on the crystal's structure and ground state.", "In our tests on oxides, the gap in r²SCAN with a U missed measured ones by 0.5 eV on average, and was about as often too wide as too narrow.", "r²SCAN+U can choose the wrong magnetic order, or give one to a crystal that really has none."], "caution": "Some of these results are doubtful; see the notes after them.", "values": {"electron_mass_mₑ": 5.8, "electron_masses_by_direction_mₑ": {"along c": 2.1, "along b": 42, "along a": "over 50"}, "electron_density_of_states_mass_mₑ": 12, "effective_density_of_conduction_states_at_300_K_per_cm3": 1.1e+21, "distance_to_the_next_conduction_band_of_its_spin_eV": 0.0, "hole_mass_mₑ": "over 50", "hole_masses_by_direction_mₑ": {"along b": 41, "along c": "over 50", "along a": "over 50"}, "hole_density_of_states_mass_mₑ": 21, "effective_density_of_valence_states_at_300_K_per_cm3": 2.4e+21, "distance_to_the_next_valence_band_of_its_spin_eV": 0.0}, "structure": {"cell": {"a": 6.331, "b": 7.277, "c": 7.358, "beta": 89.92}, "sites": [["Ni", "2a", 0, 0, 0], ["V", "4e", 0.2568, 0.22, 0.3298], ["P", "4e", 0.2516, 0.6232, 0.127], ["O", "4e", 0.0585, 0.7469, 0.6211], ["O", "4e", 0.2224, 0.0042, 0.794], ["O", "4e", 0.2287, 0.1596, 0.1141], ["O", "4e", 0.2615, 0.5088, 0.9542], ["O", "4e", 0.4454, 0.7458, 0.1467]], "relaxed_in": "r²SCAN+U (U = 2.4 eV on Ni and 1 eV on V)", "starting_structure": "a calculated one from the Materials Project"}, "ground_state": {"method": "r²SCAN+U", "program": "dft", "energy_above_hull_meV_per_atom": 0, "magnetic_order": "antiferromagnetic"}, "notes_on_the_results": {"notes": ["Electrons: 2.06 mₑ along c, 42.3 along b and 110 along a, with a harmonic mean of 5.78. Their density-of-states mass, with all bands and valleys, is 12.2 mₑ. At the edge's own wavevector, the next band of its spin lies 0.07 eV higher. Among the states within 0.1 eV of the edge, that vertical distance falls to zero.", "Holes: 41.0 mₑ along b, 81 along c and 380 along a, with a harmonic mean of 76. Their density-of-states mass, with all bands and valleys, is 20.9 mₑ. Two bands of one spin meet at the edge.", "The gap of these bands, 1.76 eV, is well under HSE06's, 3.37, but HSE06 can overstate the gaps of such compounds, so either may be the nearer.", "The magnetic cell is twice as large as the crystal's primitive cell. That folds the bands, so the next band can be the same one, brought from another wavevector."], "on_the_method": {"known_error": "We have no test on magnets or on bands as narrow as its electrons' and holes', whose masses depend strongly on the functional and the U, and whose real carriers often hop as small polarons."}}, "run_times": {"this_property": ["r²SCAN+U single point with band energies, 10 runs (60 atoms, 64 k-points, spin-polarised): from 49 s (bands at 1 k-point) to 4.5 min (bands at 188 k-points) on 16 vCPUs (AMD EPYC), summing to 30 min.", "BoltzTraP2, band interpolation and Boltzmann transport (60 atoms, 24 bands, 441 irreducible k-points): 23 s on 4 vCPUs (AMD EPYC).", "Together these used 8.1 vCPU-hours."]}}